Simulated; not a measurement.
{"formula": "HgZn2Te3", "space_group": "Cc", "property": "point defect", "of": {"defect": "N on Te's site", "site": ["Te", "4a", 0.1344, 0.2604, 0.871]}, "method": {"name": "HSE06 supercell at one k-point, with the atoms held where r²SCAN+rVV10 left them after a search in PBEsol, and corrected for its size", "program": "VASP 6.6.1, with our DFT code for the band gap and the permittivities, and pydefect 0.10.1 for the correction"}, "notes": ["Only the nearest neighbours are listed, so longer bonds may be left out.", "A shallow level's depth isn't the hybrid's own, since the model takes its mass and permittivity from the study in r²SCAN.", "The remaining notes are on the crystal's structure and ground state.", "Without spin–orbit coupling, a narrow gap in r²SCAN+rVV10 of a compound of Sb, Te, Hg or Tl can be too wide as well as too narrow.", "With spin–orbit coupling a gap in r²SCAN+rVV10 is usually too narrow, so it needn't be nearer the real one than the gap without."], "caution": "Some of these results are doubtful; see the notes after them.", "values": {"host_band_gap_eV": 1.44, "stable_charges": [0, -1], "transition_levels": [{"charges": "0/-1", "above_valence_band_eV": 0.03, "below_conduction_band_eV": 1.41, "kind": "shallow acceptor"}]}, "structure": {"cell": {"a": 7.609, "b": 13.22, "c": 7.603, "beta": 109.23}, "sites": [["Hg", "4a", 0, 0.0868, 0], ["Zn", "4a", 0.0021, 0.2538, 0.5027], ["Zn", "4a", 0.0018, 0.417, 0.0013], ["Te", "4a", 0.1088, 0.418, 0.3689], ["Te", "4a", 0.1344, 0.2604, 0.871], ["Te", "4a", 0.1372, 0.0925, 0.3911]], "relaxed_in": "r²SCAN+rVV10", "starting_structure": "a calculated one from the Alexandria database"}, "ground_state": {"method": "r²SCAN+rVV10", "program": "our DFT code", "energy_above_hull_meV_per_atom": 4, "magnetic_order": "none"}, "notes_on_the_results": {"notes": ["Charges from +1 to −1 were calculated, in a supercell of 48 atoms whose images lie 11.6 Å apart. There, at one mean-value k-point, away from Γ, VASP relaxed eleven defect structures with PBEsol, and then, with r²SCAN+rVV10, the best at each charge that the defect held. A relaxation stops, often at its first step in the second functional, once it is predicted to gain under 4 meV more in the first or 8 meV in the second, and that gain is counted. One that runs out of steps may have up to 50 meV left. The size correction (after Kumagai and Oba) uses a static permittivity of 13.3 to 13.6 by axis. Of three sites it is on the one that is lowest at a charge of −1, by 0.04 and 0.16 eV in PBEsol. Its other charges were started only there, and on another site its levels may differ.", "VASP then ran HSE06 on two of the defect's structures and on the perfect cell, with the atoms held. Those are the states that were stable in r²SCAN or might become so, and the hybrid hasn't tested any other charge. The valence-band top is the perfect cell's highest level, moved by r²SCAN's step from its k-point to the true top, and the gap of 1.4 eV is HSE06's by our DFT code. These values leave out spin–orbit coupling, which narrows the ground state's gap by 0.26 eV.", "As the Fermi level rises through the gap, the defect's charge goes from 0 to −1. (0/−1) is shallow: no deeper state of its hole was found, and a hydrogen-like model with a calculated band mass of 0.38 free-electron masses binds it by roughly 0.029 eV. No positive state was found to be stable in the gap.", "Counting from the valence-band top, the study from r²SCAN+rVV10's energies, in the same gap, has (0/−1) shallow, about 0.029 eV from the valence-band top by a hydrogen-like model.", "At a charge of −1, it has 3 Zn at 1.97 Å and 1 Hg at 2.25 Å, where Te had 3 Zn at 2.64 Å and 1 Hg at 2.82 Å.", "In HSE06 some of the charge is in a band at a charge of 0, so that state is left out.", "These further numbers aren't settled. A state at a charge of 0 isn't counted, since some of the charge is in a band. If it is counted, then by HSE06's own states, at 0 and −1, (0/−1) lies 0.11 eV above the valence-band top. The energy of so spread a hole depends on the cell. At its one k-point, the perfect crystal's highest filled level lies 0.08 eV below the valence-band top, and the hole gains up to 0.09 eV by exchange with itself."], "on_the_method": {"known_error": "Only two deep acceptors' levels were checked, which were 0.06 and 0.13 eV deeper than measured."}}, "run_times": {"this_property": ["Our DFT code, r²SCAN single point, 2 runs (12 atoms): 9 s (3×3×3 k-mesh) and 48 s (5×5×5 k-mesh) on 4 vCPUs.", "Our DFT code, r²SCAN single point with band energies (12 atoms, 4×4×4 k-mesh, bands at 94 k-points): 43 s on 4 vCPUs (Intel Xeon 6975P-C).", "Our DFT code, r²SCAN single point with band energies (12 atoms, 4×4×4 k-mesh, bands at 5 k-points): 3 s on one H100 GPU.", "Our DFT code, HSE06 single point (12 atoms, 36 k-points): 3.5 min on 16 vCPUs (Intel Xeon).", "Our DFT code, r²SCAN single point with band energies (12 atoms, 4×4×4 k-mesh, bands at 4 k-points): 14 s on 4 vCPUs (AMD EPYC 9R45).", "Our DFT code, r²SCAN DFPT Γ-point phonons, permittivity and Born charges with their ground state (12 atoms, 4×4×4 k-mesh, further k-points of its own for the field's response): 18 min on 4 vCPUs (Intel Xeon 6975P-C).", "pydefect, finite-size charge corrections, 11 runs: 2 s each on 4 vCPUs (AMD EPYC), summing to 22 s.", "Its runs, timed or not, include those on the perfect crystal, and the semilocal search for the defect's structures."]}}